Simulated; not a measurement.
{"material": "HfO2 with uncompensated vacancies on 3.12% of the O sites, as a (111) film at +2% biaxial strain", "series": ["HfO2 with n uncompensated anion vacancies, in a cell of 32 formula units, as a (111) film at +2% strain: the number n changes", "Fluorite oxides with 2 uncompensated anion vacancies, in a cell of 32 formula units, as a (111) film at +2% strain: the host changes", "HfO2 with 2 uncompensated anion vacancies, in a cell of 32 formula units, as a (111) film: the strain changes"], "method": "Plane-wave PAW DFT in our DFT code, with static nuclei, in a neutral periodic cell of 32 formula units, Hf32O62. Structures were searched with the learned potential PET-MAD, which also proposed the steps, and relaxed on r²SCAN+rVV10's forces at the k-point (¼, ¼, ¼). Values in r²SCAN, PBEsol and LDA are each relaxed again in that functional, on its own lattice, and HSE06's are single points on the r²SCAN+rVV10 structures. Energies, gaps and charges are taken on four k-points that include Γ, after a search for lower electronic states, which also tries spin in the main method, and in the others if the gap is narrow. A gap is between the last filled and the first empty level there, a defect's included. The smooth cutoff is centred at 570 eV, or 510 eV in HSE06. The film is a bulk cell with no surfaces, whose plane is held at this strain from the same composition's stress-free polar phase (positive is tensile). It can stretch and shear out of that plane. The polar phase's long axis is a, its polar and spacer layers alternate along b, and its polar axis is c. Space groups are those of the pure oxides. Each phase was tested for a plateau by relaxing its atoms further, towards 0.001 eV/Å, and then its cell if they moved, and any fall of over 0.5 meV per formula unit was kept. Coordinations are Hoppe's effective ones, with their weighted bond lengths. Uncompensated vacancies were put in one at a time, and r²SCAN+rVV10 tried each on every distinct site of each stress-free phase. The search for the tetragonal phase leans against forms in which Hf and Zr lose their eighth bond, and of two searches for a sevenfold phase, one that keeps it whole is preferred to one that half collapses. Each rival phase is clamped to the same plane, in the lowest of the orientations that fit it best. The polar phase has the film's named orientation, and is listed again in its own lowest one, which is the fair match for its rivals. Lattices are in the first one's axes. The orientations that are tried follow the pure phase's shape and symmetry, so with dopants or vacancies an untried one can lie lower. The other methods keep the main one's orientations, which needn't be their lowest, as the functionals differ in how far they favour a denser one. A phase that wasn't found may last in an orientation that fits less well. Two cells' levels are lined up by the mean electrostatic potential at their O atoms. There is no vibrational, surface or interface energy.", "known_errors": ["The checks against measurements give mean differences, for r²SCAN+rVV10 unless another method is named. Our marks were set beforehand. A value's is in brackets, and changes between compositions or stresses have to be within 50% of their size, with 80% going the right way.", "The polar phase's lattice constants, against measured ones of HfO2 with Ce, Y or Zr and of ZrO2: 0.6% off on 16 values (mark 1%). This met our marks.", "The HSE06 gap, against a film of Hf0.5Zr0.5O2: 6% too high on 1 value (mark 10%). This met our marks.", "The tetragonal phase's energy over the monoclinic's at 0 K, against the heats of that change in hot HfO2 and ZrO2: 28% too high on 2 values (mark 30%); the change is 98% off. This missed our marks.", "Whether the dopants with which one lab found a high remanent polarisation (Y, La, Sr, Ba, Nd, Sm and Er) favour polar over monoclinic HfO2, at 6.25%, more than those with a low one (Al, Ga, In, Mg, Co and Ni): 42 of 42 pairs go the right way. This met our marks. The order within either group wasn't tested.", "Which way HfO2's phases move with more Y, Sr, Ba, Mg or Ce, against experiment: 5 of 6 go the right way. This met our marks. The wrong one is Mg's.", "Other dopants weren't checked, nor the effects of vacancies or strain.", "VASP's r²SCAN+rVV10 differs by 6% on 23 energies (of 36 meV per formula unit on average).", "In undoped crystals, on 33 energies (of 47 meV per formula unit on average), the differences from the RPA are 6% for r²SCAN+rVV10, 33% for r²SCAN, 13% for PBEsol, 35% for LDA and 50% for HSE06.", "A doped cell's stress-free phases are searched twice, the second time harder. So a lower form may remain.", "Another quasi-random arrangement of the dopants changed 84 energies between phases by 24% on average, and 28 meV per formula unit at most."], "doubts": ["Some of these results are doubtful; see the notes after them."], "energy_over_the_polar_phase_meV_per_formula_unit": {"monoclinic (P2₁/c)": {"r²SCAN+rVV10": -7.0, "r²SCAN": -10.5, "PBEsol": -15.2, "LDA": -12.7, "HSE06": 4.5, "methods_agree_on_the_sign": "no"}, "antipolar orthorhombic (Pbca)": {"r²SCAN+rVV10": -10.1, "r²SCAN": -5.8, "PBEsol": -9.1, "LDA": -11.9, "HSE06": -4.9, "methods_agree_on_the_sign": "yes"}, "tetragonal (P4₂/nmc)": {"r²SCAN+rVV10": 51.3, "r²SCAN": 43.4, "PBEsol": 46.3, "LDA": 45.1, "HSE06": 52.5, "methods_agree_on_the_sign": "yes"}, "non-polar orthorhombic (Pbcn)": {"r²SCAN+rVV10": 71.9, "r²SCAN": 39.7, "PBEsol": 68.5, "HSE06": 29.9, "methods_agree_on_the_sign": "yes among these, but there is no value in LDA"}, "best-oriented polar": {"r²SCAN+rVV10": 0.0, "r²SCAN": 0.0, "PBEsol": 0.0, "LDA": 0.0, "HSE06": 0.0, "methods_agree_on_the_sign": "too close to tell"}}, "lowest_of_these": {"r²SCAN+rVV10": "antipolar", "r²SCAN": "monoclinic", "PBEsol": "monoclinic", "LDA": "monoclinic or antipolar (within 2 meV)", "HSE06": "antipolar"}, "changes": {"from": "HfO2 with uncompensated vacancies on 3.12% of the O sites, as a (111) film at 0% biaxial strain", "the monoclinic (P2₁/c) phase's energy over that of the polar phase in the film's named orientation, in meV per formula unit": {"methods_agree_on_the_sign": "yes", "note": "In the other case a cell that this rests on has partly collapsed towards another phase or variant."}, "the antipolar orthorhombic (Pbca) phase's energy over that of the polar phase in the film's named orientation, in meV per formula unit": {"r²SCAN+rVV10": 9.2, "r²SCAN": 10.1, "PBEsol": 8.4, "LDA": 7.7, "HSE06": 9.8, "methods_agree_on_the_sign": "yes"}, "the tetragonal (P4₂/nmc) phase's energy over that of the polar phase in the film's named orientation, in meV per formula unit": {"r²SCAN+rVV10": -22.1, "r²SCAN": -29.1, "PBEsol": -22.0, "LDA": -17.7, "HSE06": -15.4, "methods_agree_on_the_sign": "yes", "note": "The other case's record lists a doubt on this."}, "the best-oriented polar phase's energy over that of the polar phase in the film's named orientation, in meV per formula unit": {"r²SCAN+rVV10": 0.0, "r²SCAN": 0.0, "PBEsol": 0.0, "LDA": 0.0, "HSE06": 0.0, "methods_agree_on_the_sign": "too close to tell"}, "the polar phase's gap, in eV": {"r²SCAN+rVV10": -0.1, "r²SCAN": -0.08, "PBEsol": -0.09, "LDA": -0.11, "HSE06": -0.1, "methods_agree_on_the_sign": "yes"}, "the polar phase's last filled and first empty levels, in eV": {"HSE06": [0.07, -0.03]}}, "phases": {"polar orthorhombic (Pca2₁)": {"search": "PET-MAD relaxed 1 start, of which 1 kept this phase, and r²SCAN+rVV10 refined 2.", "r²SCAN+rVV10": {"a_b_c_A": [5.277, 5.059, 5.059], "angles_deg": [91.4, 91.4, 91.3], "volume_per_cation_site_A3": 33.74, "by_element": {"Hf": {"coordination": 6.5, "bond_A": 2.138, "bader_charge_e": 2.65}, "O": {"coordination": 3.4, "bond_A": 2.138, "bader_charge_e": -1.37}}, "mean_anion_shifts_from_fluorite_A": {"tetragonal_along_a": 0.367, "polar_along_c": 0.281, "antipolar_along_c": 0.282}, "mean_stress_in_the_plane_GPa": 6.8, "rms_shift_from_the_pure_phase_A": 0.04}, "r²SCAN": {"a_b_c_A": [5.293, 5.072, 5.074], "angles_deg": [91.4, 91.4, 91.2]}, "PBEsol": {"a_b_c_A": [5.273, 5.059, 5.055], "angles_deg": [91.4, 91.4, 91.3]}, "LDA": {"a_b_c_A": [5.226, 5.018, 5.01], "angles_deg": [91.4, 91.4, 91.3]}, "gap_eV": {"r²SCAN+rVV10": 1.5, "r²SCAN": 1.5, "PBEsol": 1.21, "LDA": 1.17, "HSE06": 2.07}, "lowest_sites_found": [{"what": "anion vacancy", "bonded_sites": ["Hf", "Hf", "Hf", "Hf"], "nearest_vacancy_A": 2.7}, {"what": "anion vacancy", "bonded_sites": ["Hf", "Hf", "Hf", "Hf"], "nearest_vacancy_A": 2.7}]}, "monoclinic (P2₁/c)": {"search": "PET-MAD relaxed 5 starts, of which 5 kept this phase, and r²SCAN+rVV10 refined 3.", "r²SCAN+rVV10": {"a_b_c_A": [5.088, 5.297, 4.921], "angles_deg": [90.2, 95.3, 90.7], "volume_per_cation_site_A3": 33.01, "by_element": {"Hf": {"coordination": 6.5, "bond_A": 2.122, "bader_charge_e": 2.64}, "O": {"coordination": 3.4, "bond_A": 2.12, "bader_charge_e": -1.36}}, "mean_stress_in_the_plane_GPa": -2.6}, "r²SCAN": {"a_b_c_A": [5.109, 5.306, 4.935], "angles_deg": [90.3, 95.2, 90.7]}, "PBEsol": {"a_b_c_A": [5.087, 5.298, 4.915], "angles_deg": [90.2, 95.3, 90.7]}, "LDA": {"a_b_c_A": [5.037, 5.259, 4.872], "angles_deg": [90.1, 95.4, 90.7]}, "gap_eV": {"r²SCAN+rVV10": 1.46, "r²SCAN": 1.44, "PBEsol": 1.09, "LDA": 1.02, "HSE06": 2.03}, "last_filled_and_first_empty_levels'_shifts_from_the_polar_phase_eV": {"HSE06": [0.24, 0.2]}, "lowest_sites_found": [{"what": "anion vacancy", "bonded_sites": ["Hf", "Hf", "Hf", "Hf"], "nearest_vacancy_A": 4.2}, {"what": "anion vacancy", "bonded_sites": ["Hf", "Hf", "Hf"], "nearest_vacancy_A": 4.2}]}, "antipolar orthorhombic (Pbca)": {"search": "PET-MAD relaxed 4 starts, of which 4 kept this phase, and r²SCAN+rVV10 refined 5.", "r²SCAN+rVV10": {"a_b_c_A": [5.266, 5.046, 5.066], "angles_deg": [91.5, 91.4, 91.5], "volume_per_cation_site_A3": 33.62, "by_element": {"Hf": {"coordination": 6.6, "bond_A": 2.144, "bader_charge_e": 2.65}, "O": {"coordination": 3.4, "bond_A": 2.144, "bader_charge_e": -1.37}}, "mean_stress_in_the_plane_GPa": 8.2}, "r²SCAN": {"a_b_c_A": [5.277, 5.061, 5.081], "angles_deg": [91.5, 91.5, 91.6]}, "PBEsol": {"a_b_c_A": [5.264, 5.045, 5.063], "angles_deg": [91.5, 91.4, 91.5]}, "LDA": {"a_b_c_A": [5.221, 5.003, 5.017], "angles_deg": [91.5, 91.4, 91.5]}, "gap_eV": {"r²SCAN+rVV10": 1.56, "r²SCAN": 1.54, "PBEsol": 1.23, "LDA": 1.18, "HSE06": 2.14}, "last_filled_and_first_empty_levels'_shifts_from_the_polar_phase_eV": {"HSE06": [-0.01, 0.06]}, "lowest_sites_found": [{"what": "anion vacancy", "bonded_sites": ["Hf", "Hf", "Hf", "Hf"], "nearest_vacancy_A": 2.7}, {"what": "anion vacancy", "bonded_sites": ["Hf", "Hf", "Hf", "Hf"], "nearest_vacancy_A": 2.7}]}, "tetragonal (P4₂/nmc)": {"search": "PET-MAD relaxed 3 starts, of which 3 kept this phase, and r²SCAN+rVV10 refined 2.", "r²SCAN+rVV10": {"a_b_c_A": [5.206, 5.055, 5.077], "angles_deg": [91.2, 92.0, 92.1], "volume_per_cation_site_A3": 33.35, "by_element": {"Hf": {"coordination": 6.2, "bond_A": 2.127, "bader_charge_e": 2.65}, "O": {"coordination": 3.3, "bond_A": 2.129, "bader_charge_e": -1.37}}, "mean_stress_in_the_plane_GPa": 2.0, "rms_shift_from_the_pure_phase_A": 0.23, "share_of_Hf_and_Zr_with_eight_bonds_of_those_that_vacancies_allow": 0.38}, "r²SCAN": {"a_b_c_A": [5.234, 5.089, 5.078], "angles_deg": [91.2, 92.0, 91.8]}, "PBEsol": {"a_b_c_A": [5.196, 5.053, 5.08], "angles_deg": [91.2, 92.0, 92.3]}, "LDA": {"a_b_c_A": [5.143, 5.013, 5.038], "angles_deg": [91.1, 92.1, 92.3]}, "gap_eV": {"r²SCAN+rVV10": 1.52, "r²SCAN": 1.68, "PBEsol": 1.19, "LDA": 1.1, "HSE06": 2.08}, "last_filled_and_first_empty_levels'_shifts_from_the_polar_phase_eV": {"HSE06": [0.16, 0.16]}, "lowest_sites_found": [{"what": "anion vacancy", "bonded_sites": ["Hf", "Hf", "Hf", "Hf"], "nearest_vacancy_A": 2.6}, {"what": "anion vacancy", "bonded_sites": ["Hf", "Hf", "Hf", "Hf"], "nearest_vacancy_A": 2.6}]}, "non-polar orthorhombic (Pbcn)": {"search": "PET-MAD relaxed 4 starts, of which 2 kept this phase, and r²SCAN+rVV10 refined 3.", "r²SCAN+rVV10": {"a_b_c_A": [5.515, 5.163, 4.994], "angles_deg": [90.9, 89.4, 87.5], "volume_per_cation_site_A3": 35.51, "by_element": {"Hf": {"coordination": 5.7, "bond_A": 2.087, "bader_charge_e": 2.66}, "O": {"coordination": 2.9, "bond_A": 2.088, "bader_charge_e": -1.37}}, "mean_stress_in_the_plane_GPa": 1.7}, "r²SCAN": {"a_b_c_A": [5.547, 5.184, 5.0], "angles_deg": [91.0, 89.3, 87.3]}, "PBEsol": {"a_b_c_A": [5.517, 5.161, 4.993], "angles_deg": [90.9, 89.3, 87.5]}, "gap_eV": {"r²SCAN+rVV10": 1.46, "r²SCAN": 1.47, "PBEsol": 1.15, "HSE06": 2.01}, "last_filled_and_first_empty_levels'_shifts_from_the_polar_phase_eV": {"HSE06": [-0.01, -0.07]}, "lowest_sites_found": [{"what": "anion vacancy", "bonded_sites": ["Hf", "Hf", "Hf"], "nearest_vacancy_A": 2.9}, {"what": "anion vacancy", "bonded_sites": ["Hf", "Hf", "Hf"], "nearest_vacancy_A": 2.9}]}, "best-oriented polar": {"search": "PET-MAD relaxed 4 starts, of which 4 kept this phase, and r²SCAN+rVV10 refined 3.", "r²SCAN+rVV10": {"a_b_c_A": [5.278, 5.059, 5.058], "angles_deg": [91.4, 91.4, 91.3], "volume_per_cation_site_A3": 33.74, "by_element": {"Hf": {"coordination": 6.5, "bond_A": 2.138, "bader_charge_e": 2.65}, "O": {"coordination": 3.4, "bond_A": 2.138, "bader_charge_e": -1.37}}, "mean_stress_in_the_plane_GPa": 6.8}, "r²SCAN": {"a_b_c_A": [5.293, 5.072, 5.074], "angles_deg": [91.4, 91.4, 91.2]}, "PBEsol": {"a_b_c_A": [5.273, 5.059, 5.055], "angles_deg": [91.4, 91.4, 91.3]}, "LDA": {"a_b_c_A": [5.226, 5.018, 5.01], "angles_deg": [91.4, 91.4, 91.3]}, "gap_eV": {"r²SCAN+rVV10": 1.5, "r²SCAN": 1.5, "PBEsol": 1.21, "LDA": 1.17, "HSE06": 2.07}, "last_filled_and_first_empty_levels'_shifts_from_the_polar_phase_eV": {"HSE06": [0.01, 0.0]}}}, "r²SCAN+rVV10_structure_of_the_polar_phase": {"cell_A": [[10.553, -0.113, -0.134], [-0.116, 10.117, -0.134], [-0.116, -0.113, 10.116]], "fractional_positions": {"Hf": "0.0195 0.0098 0.0014; 0.0170 0.0106 0.4980; 0.9807 0.2459 0.2553; 0.9840 0.2415 0.7521; 0.0170 0.5098 0.9990; 0.0164 0.5113 0.5013; 0.9841 0.7418 0.2520; 0.9851 0.7434 0.7533; 0.2332 0.0053 0.2460; 0.2327 0.0053 0.7491; 0.2677 0.2391 0.0009; 0.2672 0.2417 0.4963; 0.2336 0.5050 0.2489; 0.2331 0.5045 0.7502; 0.2661 0.7409 0.9978; 0.2656 0.7419 0.4999; 0.5149 0.0113 0.0002; 0.5161 0.0097 0.4985; 0.4863 0.2403 0.2472; 0.4846 0.2422 0.7511; 0.5164 0.5099 0.9988; 0.5158 0.5092 0.4994; 0.4840 0.7414 0.2511; 0.4849 0.7420 0.7515; 0.7325 0.0058 0.2508; 0.7332 0.0068 0.7501; 0.7667 0.2423 0.9993; 0.7642 0.2420 0.5007; 0.7319 0.5080 0.2497; 0.7338 0.5067 0.7499; 0.7660 0.7427 0.9994; 0.7657 0.7420 0.5008", "O": "0.1162 0.1424 0.3674; 0.1362 0.1437 0.6248; 0.1161 0.1448 0.8812; 0.0672 0.4043 0.1745; 0.1810 0.4075 0.4281; 0.0651 0.4078 0.6780; 0.1828 0.4093 0.9298; 0.1367 0.6428 0.1261; 0.1149 0.6416 0.3744; 0.1373 0.6428 0.6261; 0.1151 0.6411 0.8745; 0.0653 0.9094 0.1780; 0.1812 0.9084 0.4320; 0.0648 0.9093 0.6771; 0.1803 0.9038 0.9228; 0.3677 0.1049 0.3677; 0.3849 0.1054 0.6233; 0.3663 0.1018 0.8808; 0.3151 0.3343 0.1823; 0.4308 0.3398 0.4297; 0.3169 0.3393 0.6791; 0.4315 0.3399 0.9279; 0.3845 0.6041 0.1242; 0.3650 0.6053 0.3745; 0.3860 0.6062 0.6241; 0.3661 0.6054 0.8745; 0.3184 0.8419 0.1764; 0.4310 0.8398 0.4285; 0.3174 0.8410 0.6802; 0.4322 0.8394 0.9294; 0.6369 0.1429 0.1265; 0.6155 0.1422 0.3754; 0.6359 0.1426 0.6261; 0.6151 0.1429 0.8752; 0.5645 0.4093 0.1765; 0.6821 0.4089 0.4290; 0.5657 0.4070 0.6773; 0.6822 0.4085 0.9290; 0.6357 0.6447 0.1255; 0.6146 0.6426 0.3748; 0.6371 0.6420 0.6256; 0.6157 0.6425 0.8744; 0.5632 0.9101 0.1792; 0.6820 0.9081 0.4286; 0.5659 0.9073 0.6762; 0.6827 0.9097 0.9301; 0.8916 0.1101 0.1239; 0.8648 0.1064 0.3755; 0.8851 0.1059 0.6241; 0.8659 0.1059 0.8750; 0.8153 0.3419 0.1808; 0.9305 0.3411 0.4322; 0.8169 0.3401 0.6812; 0.9305 0.3412 0.9283; 0.8854 0.6060 0.1250; 0.8653 0.6062 0.3758; 0.8861 0.6070 0.6252; 0.8657 0.6059 0.8754; 0.8169 0.8414 0.1804; 0.9309 0.8408 0.4293; 0.8169 0.8404 0.6816; 0.9325 0.8391 0.9313"}}, "notes_on_the_results": {"doubts": ["The cell that is listed as tetragonal is so only on average. It has distorted with the cell's own period, and only 38% of the Hf and Zr that could have eight bonds keep them. An undistorted tetragonal phase would lie higher.", "In LDA, the Pbcn phase relaxed to a structure nearer to the polar phase. It ended 0.04 Å rms from the pure polar phase, with 0 atoms over 0.7 Å from its sites, and 4% of the way to another variant of it."]}, "run_times": ["one phase's search with PET-MAD, and its r²SCAN+rVV10 relaxations in our DFT code, 5 runs (96 atoms): 79 to 106 s each on 4 vCPUs (AMD EPYC).", "r²SCAN+rVV10 single points in our DFT code with a vacancy on each distinct site, and relaxations with steps from PET-MAD, 10 runs (94 to 95 atoms): 185 to 2,842 s each on 4 vCPUs (AMD EPYC).", "tighter r²SCAN+rVV10 relaxations of the phases in our DFT code, 7 runs (94 atoms): 65 to 177 s each on 8 vCPUs (AMD EPYC, Intel Xeon).", "one phase's r²SCAN+rVV10 relaxations in our DFT code as a clamped film, with starts and steps from PET-MAD, 6 runs (94 atoms): 343 to 2,646 s each on 8 vCPUs (AMD EPYC, Intel Xeon).", "r²SCAN+rVV10 single points in our DFT code, with a search for lower electronic states and Bader charges (94 atoms): 5,650 s on 8 vCPUs (AMD EPYC 9755).", "the phases, bands and saddle relaxed again in r²SCAN, in our DFT code, with steps from PET-MAD (94 atoms): 13,271 s on 8 vCPUs (Intel Xeon).", "tighter r²SCAN relaxations of the phases in our DFT code (94 atoms): 460 s on 8 vCPUs (AMD EPYC).", "r²SCAN single points in our DFT code, with a search for lower electronic states (94 atoms): 1,018 s on 8 vCPUs (AMD EPYC).", "the phases, bands and saddle relaxed again in PBEsol, in our DFT code, with steps from PET-MAD (94 atoms): 2,705 s on 8 vCPUs (Intel Xeon).", "tighter PBEsol relaxations of the phases in our DFT code (94 atoms): 440 s on 8 vCPUs (Intel Xeon).", "PBEsol single points in our DFT code, with a search for lower electronic states (94 atoms): 442 s on 8 vCPUs (Intel Xeon).", "the phases, bands and saddle relaxed again in LDA, in our DFT code, with steps from PET-MAD (94 atoms): 6,389 s on 8 vCPUs (Intel Xeon).", "tighter LDA relaxations of the phases in our DFT code (94 atoms): 394 s on 8 vCPUs (Intel Xeon).", "LDA single points in our DFT code, with a search for lower electronic states (94 atoms): 234 s on 8 vCPUs (AMD EPYC).", "HSE06 single points in our DFT code, with a search for lower electronic states, 2 runs (94 atoms): 140 to 244 s each on one H100.", "r²SCAN+rVV10 single points in our DFT code, with a search for lower electronic states (94 atoms): 364 s on 8 vCPUs (Intel Xeon)."]}